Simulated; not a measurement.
{"formula": "Co2FePdSe6", "space_group": "R3", "property": "magnetic ordering temperature, exchange couplings and magnons", "method": {"name": "r²SCAN linear response, with a classical Monte Carlo", "program": "The DFT code and UppASD 6.0.2"}, "notes": ["These values belong to the calculated collinear order, which may well not be the real one, and another order would have others.", "The spins are turned slightly, with all the electrons free to relax, and the energy is mapped on E = −Σ J e·e over pairs of unit vectors, so a positive J favours parallel spins.", "The model leaves out anisotropy, which can hold a collinear order against a small gain.", "The Curie–Weiss temperature is much rougher than an ordering temperature, and can have the wrong sign where couplings compete.", "A coupling's neighbours are the number of such pairs that an atom of its first site has, on average.", "An element's sites are numbered as they come in the structure.", "The remaining notes are on the crystal's structure and ground state.", "Without a U, r²SCAN can turn an insulating sulfide or selenide with moments into a metal, as r²SCAN did GaV₄S₈ in our tests, though most such metals had no gap in HSE06 either.", "r²SCAN can give a metal moments that are too large, or that the real one lacks, and can choose the wrong order."], "caution": "The crystal's structure or ground state is in some doubt; see the notes after the results.", "structure": {"cell": {"a": 6.252, "c": 15.881}, "sites": [["Co", "3a", 0, 0, 0], ["Co", "3a", 0, 0, 0.4999], ["Fe", "3a", 0, 0, 0.6906], ["Pd", "3a", 0, 0, 0.1932], ["Se", "9b", 0.0087, 0.3204, 0.0923], ["Se", "9b", 0.0174, 0.7033, 0.5965]], "relaxed_in": "r²SCAN", "starting_structure": "a calculated one from the Alexandria database"}, "values": {"curie_temperature_K": null, "mean_field_temperature_K": null, "curie_weiss_temperature_K": 57, "model_keeps_the_order": false, "magnon_bandwidth_meV": null, "mean_spins_with_what_they_induce_μB": {"Co1": 0.49, "Co2": 0.61, "Fe": 2.15}, "chief_couplings": [{"pair": "Co2–Fe", "distance_Å": 3.03, "neighbours": 1, "J_meV": -19.3}, {"pair": "Co2–Fe", "distance_Å": 4.26, "neighbours": 3, "J_meV": 2.6}, {"pair": "Co2–Fe", "distance_Å": 6.95, "neighbours": 3, "J_meV": 4.3}, {"pair": "Co2–Fe", "distance_Å": 6.95, "neighbours": 3, "J_meV": -0.5}, {"pair": "Co1–Fe", "distance_Å": 3.63, "neighbours": 3, "J_meV": -2.0}, {"pair": "Co1–Co2", "distance_Å": 4.48, "neighbours": 6, "J_meV": 9.0}, {"pair": "Fe–Fe", "distance_Å": 6.41, "neighbours": 6, "J_meV": 2.9}]}, "ground_state": {"method": "r²SCAN", "program": "dft", "energy_above_hull_meV_per_atom": 115, "magnetic_order": "ferromagnetic", "kind_of_order_is_decided_in_this_method": false}, "notes_on_the_results": {"notes": ["In this calculation it is a metal.", "All of one atom's couplings add up to: Co1 +64.8, Co2 +54.9, Fe +9.77 meV. The model fades them out between 12 and 24 Å, and each sum is of the faded ones, though the chief couplings are given whole. Couplings that aren't listed change these sums markedly.", "Cooled in UppASD, the model ends in a spiral with a period of about 4.2 Å, 1.8 meV per spin below this order. That gain is 7.8% of the cooled state's energy. In that state the Co2–Fe pairs at 3.03 Å that are parallel in this order have a mean cosine of −0.62, and the Co2–Fe pairs at 6.95 Å that are parallel in this order have a mean cosine of −0.62.", "In a classical Monte Carlo (UppASD) the cooled state orders at 155 K, against 230 K in mean field. Since that state isn't the collinear order that was calculated, neither of its temperatures is given as a value. Couplings from small turns may not hold so far from the calculated order, so they suggest only that turning some spins would lower it. Pairs with the small moments of Co1 and Co2 carry 89% of the couplings. Such moments change their size as they turn, which the model leaves out, so the temperatures are rough.", "The response is on a k-mesh of 512 points, with a smearing of 0.1 eV.", "A metal's distant couplings converge slowly. In our test on 142 metals of up to 16 atoms, by the force theorem, a k-mesh 1.5 times as fine, with the couplings faded out by 36 Å, changed the mean-field temperature by a median 1%. It changed those stiffnesses and magnon speeds that we would give as values by a median 3%, and one in ten by over 14%, and it reversed the order's stability against small turns in 9 of the metals.", "The remaining notes are on the crystal's structure and ground state.", "The search of magnetic orders also led to another form, with space group P1 and 18.22 Å³ per atom, which is 4 meV per atom lower.", "The magnetic order is undecided, since the lowest states are too close to rank with confidence."]}, "run_times": {"this_property": ["r²SCAN single point (10 atoms, 98 k-points, spin-polarised, light settings): 21 s on 4 vCPUs (Intel Xeon).", "r²SCAN single point with exchange couplings (10 atoms, 8×8×8 k-mesh, spin-polarised): 8.3 min on 16 vCPUs (Intel Xeon).", "UppASD, classical Heisenberg Monte Carlo temperature scan with the model's ground state (3 spins and 1,453 couplings per cell, supercells of some thousands of spins): 17 min on 2 vCPUs (AMD EPYC).", "Together these used 2.8 vCPU-hours."]}}